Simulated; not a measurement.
{"formula": "SnSb3Te6", "space_group": "Cm", "property": "one free layer's structure and bands, and the energy to peel it off the crystal", "method": {"name": "r²SCAN+rVV10", "program": "dft", "known_error": "In our tests its exfoliation energies lay within the wide scatter of measurements for three crystals and 35% under the one measurement for a fourth, and of gapless layers only graphene has been compared, whose work function it put 0.3 eV too low."}, "notes": ["The layer is polar, so its work functions are for its lower face and then its upper one, by the heights in its structure.", "The layer's values leave out spin–orbit coupling.", "The shortest contact between the crystal's layers is Te–Te.", "The layer was relaxed with about 14 Å of vacuum between its images, keeping its symmetry, and wasn't tested for distortions or unstable vibrations. Its cell is converged to about 0.3% by its stress, with any steps made between relaxations in fixed cells.", "The space group and the ground state are the bulk crystal's, as are the sizes of the errors in the later notes, though their warnings about the method hold for the layer too."], "values": {"exfoliation_energy_meV_per_Å2": 21.5, "exfoliation_energy_meV_per_atom": 67, "layer_band_gap_eV": 0.0, "layer_states_at_fermi_level_per_eV_per_atom": 0.33, "layer_work_function_eV": [4.9, 4.88], "layer_step_in_vacuum_level_eV": 0.02, "layer_magnetic_order": "none", "layer_thickness_between_outermost_nuclei_Å": 7.43, "layer_strain_when_freed_percent": {"least": -0.6, "greatest": -0.3}, "layer_spacing_in_the_crystal_Å": 10.38, "shortest_contact_between_layers_Å": 3.84}, "structure": {"free_layer": {"layer_group_in_its_standard_setting": "pm11", "cell": {"a": 4.213, "b": 7.364, "gamma": 90.0}, "columns": ["element", "x", "y", "height_Å"], "atoms": [["Sn", 0.0, 0.0827, -1.99], ["Sb", 0.5, 0.5847, -2.048], ["Sb", 0.0, 0.4188, 1.985], ["Sb", 0.5, 0.9182, 1.996], ["Te", 0.0, 0.4168, -3.715], ["Te", 0.5, 0.915, -3.689], ["Te", 0.5, 0.2508, 0.001], ["Te", 0.0, 0.7487, 0.016], ["Te", 0.5, 0.5873, 3.709], ["Te", 0.0, 0.0839, 3.715]], "relaxed_in": "r²SCAN+rVV10"}, "bulk_crystal": {"cell": {"a": 20.905, "b": 4.237, "c": 7.389, "beta": 96.75}, "sites": [["Sn", "2a", 0, 0, 0], ["Sb", "2a", 0.1904, 0, 0.3994], ["Sb", "2a", 0.4974, 0, 0.5018], ["Sb", "2a", 0.6919, 0, 0.8983], ["Te", "2a", 0.0963, 0, 0.6983], ["Te", "2a", 0.2743, 0, 0.0924], ["Te", "2a", 0.418, 0, 0.806], ["Te", "2a", 0.5964, 0, 0.2003], ["Te", "2a", 0.7742, 0, 0.5943], ["Te", "2a", 0.9169, 0, 0.3064]], "relaxed_in": "r²SCAN+rVV10", "starting_structure": "a guess, made by putting other elements into another crystal's structure, and relaxing or resizing it with learned potentials"}}, "ground_state": {"method": "r²SCAN+rVV10", "program": "dft", "energy_above_hull_meV_per_atom": 3, "magnetic_order": "none"}, "run_times": {"this_property": ["r²SCAN+rVV10 single point, 11 runs (10 atoms): from 12 s (104 k-points, cell with vacuum) to 65 s (728 k-points) on 16 vCPUs (AMD EPYC), summing to 8.2 min.", "r²SCAN+rVV10 relaxation in a fixed cell, 4 runs (10 atoms, 104 k-points, cell with vacuum): from 20 s to 24 s (both of those: 4 steps) on 16 vCPUs (AMD EPYC), summing to 87 s.", "r²SCAN+rVV10 single point with band energies (10 atoms, 104 k-points, bands at 114 k-points, cell with vacuum): 27 s on 16 vCPUs (AMD EPYC).", "Together these used 2.7 vCPU-hours."]}}